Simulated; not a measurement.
{"formula": "ScSb", "space_group": "Pm-3m", "property": "band gap", "method": {"name": "HSE06, without phonons or spin–orbit coupling", "program": "dft", "known_error": "In our tests HSE06 closed several narrow gaps, of up to 0.3 eV, and an optical one of 0.75 eV. A zero can also be false where the real crystal has a lower symmetry."}, "structure": {"cell": {"a": 3.62}, "sites": [["Sc", "1a", 0, 0, 0], ["Sb", "1b", 0.5, 0.5, 0.5]], "relaxed_in": "r²SCAN", "starting_structure": "a calculated one from the Open Quantum Materials Database"}, "values": {"band_gap_eV": 0.0, "band_gap_with_spin_orbit_eV": null}, "ground_state": {"method": "r²SCAN", "program": "dft", "energy_above_hull_meV_per_atom": 452, "band_gap_eV": 0.0, "band_gap_with_spin_orbit_eV": 0.0, "magnetic_order": "none"}, "notes_on_the_results": {"notes": ["HSE06 with spin–orbit coupling wasn't run, since so plain a metal would have no gap with it either.", "The remaining notes are on the crystal's structure and ground state.", "The crystal lies 452 meV per atom above another structure of this formula, a measured one (COD 1527139) in space group Fm-3m."]}, "run_times": {"this_property": ["HSE06 single point with band energies (2 atoms, 500 k-points, bands at 8 k-points): 53 s on 16 vCPUs (AMD EPYC)."]}}